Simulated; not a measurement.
{"material": "amorphous Nb₀.₇Si₀.₃O₂.₃₅ on Ge₇Sn", "family": "amorphous insulators on silicon, germanium and other cubic channels", "design": {"channel": "Ge7Sn", "host": "Nb", "guest": "Si", "share": 0.3, "nitrogen": 0}, "what": "one periodic stack of amorphous Nb₀.₇Si₀.₃O₂.₃₅ and Ge₇Sn(001), with two interfaces", "formula": "Nb28Sn12Ge76O110Si12", "method": "A stack is periodic, with two abrupt interfaces on Ge₇Sn(001), and has no native oxide, interlayer, hydrogen or fixed charge. The insulator has just enough extra anions to take the electrons of the faces' cut bonds. The channel is an unstrained, ordered cell of eight atoms, and not a random alloy. The insulator was melted and quenched between the faces by the learned potential PET-MAD, with every mass set to 25 u, under restraints that keep the channel whole, its back bonds free of anions, the anions apart and the film unpolarised. Then r²SCAN relaxed it for up to about eight steps at one k-point, with the channel's inner planes held, and lined up the two sides by the potentials at their atoms. The insulator's edges are medians over 6 cells of the glass alone, which PET-MAD quenched and r²SCAN relaxed. They are from PBE0 with 1/ε∞ of exact exchange, in one snapshot of PET-MAD's zero-point and 300 K vibrations. The channel's edges are HSE06's at r²SCAN's lattice, with the valence edge raised as spin–orbit coupling raises r²SCAN's. The code is our DFT code, but for the channel's lattice and spin–orbit shift and the glass's ε∞, which are VASP's.", "check_against_measurements": {"summary": "This method failed its check, against internal photoemission from one group on 12 channels and photoemission from seven groups on silicon. Between channels, a change in the insulator's conduction edge over the channel's valence edge was 0.68 eV off (root mean square), where 0.5 was allowed and predicting no change gives 0.70. A change of insulator was 0.69 eV off for electrons, against 0.64, and 0.87 for holes, against 0.92. Without silica, both were about twice as far off as predicting no change. Against internal photoemission, the conduction edges of insulators other than silica lay 0.5 eV too low on silicon, on average, and 0.5 eV too high on germanium. Barriers for holes were 0.7 eV too high on average, and Al₂O₃'s and HfO₂'s on silicon 0.9 to 2.3 eV too high. Nine of the alloy channels weren't compared, SiGe among them. The channel's gap, which the barrier for electrons subtracts, is unchecked, as are the density, the permittivity and the bonds.", "properties": {}}, "caveats": ["The potential feels no long-range field, and it sets where the ions near the interface end up, and so the interface's dipole. Melting eight pairs again in r²SCAN moved their mean barriers by up to 0.7 eV, and the standard errors leave that out.", "A stack has a gap if r²SCAN gives it over 0.3 eV at its one k-point. The others are averaged in, and the mean is unsound if they are the majority.", "By our own rule, a cell is partly crystallised if its cations' strongest Bragg peak is over half a perfect crystal's. Glassy ones have 0.15 to 0.4 of it, and some lie between.", "The hybrid's gaps of these glasses can miss those of real films by about 2 eV either way. Silica's is 9.9 eV against a measured 8.9 (Afanas'ev and Stesmans, 2000)."], "caution": "Some of these results are doubtful; see the notes after them.", "this_stack": {"electron_barrier_ev": 1.302, "hole_barrier_ev": 4.393, "r2scan_gap_at_one_k_point_ev": 0.555}, "mean_of_all_stacks": {"electron_barrier_ev": 1.64, "hole_barrier_ev": 4.055, "percent_with_a_gap": 70.0}, "partly_crystallised": false, "strongest_bragg_peak_of_the_cations": 0.181, "mean_atom_of_the_channel_faces": {"bonds_to_insulator_anions": 2.125, "bonds_to_insulator_cations": 0.0, "bonds_along_the_face": 0.0, "share_with_under_four_bonds": 0.0}, "largest_force_left_ev_angstrom": 0.655, "quench_ps": 13.8, "structure_from_learned_potential": {"lattice_angstrom": [[11.592, 0.0, 0.0], [0.0, 11.592, 0.0], [0.0, 0.0, 37.858]], "sites_fractional": [["Ge", 0.0001, 0.972, 0.3812], ["Ge", 0.2299, 0.2712, 0.387], ["Ge", 0.0435, 0.5577, 0.3867], ["Ge", 0.2504, 0.7488, 0.3754], ["Ge", 0.4483, 0.9506, 0.3848], ["Ge", 0.7931, 0.1972, 0.414], ["Ge", 0.5612, 0.4916, 0.3787], ["Ge", 0.7121, 0.7372, 0.3854], ["Ge", 0.1148, 0.3919, 0.3467], ["Sn", 0.3737, 0.1341, 0.3497], ["Ge", 0.1283, 0.873, 0.3393], ["Sn", 0.3886, 0.6014, 0.3461], ["Ge", 0.6674, 0.3467, 0.3436], ["Sn", 0.8646, 0.1362, 0.3502], ["Ge", 0.6062, 0.8693, 0.3454], ["Sn", 0.8743, 0.6373, 0.3475], ["Ge", 0.9999, 0.2579, 0.3084], ["Ge", 0.2513, 0.0049, 0.3062], ["Ge", 0.0018, 0.7538, 0.3044], ["Ge", 0.2453, 0.4934, 0.306], ["Ge", 0.5092, 0.2574, 0.3077], ["Ge", 0.7402, 0.9962, 0.3092], ["Ge", 0.4977, 0.7461, 0.3053], ["Ge", 0.7521, 0.4985, 0.3063], ["Ge", 0.125, 0.125, 0.2692], ["Ge", 0.375, 0.375, 0.2692], ["Ge", 0.125, 0.625, 0.2692], ["Ge", 0.375, 0.875, 0.2692], ["Ge", 0.625, 0.125, 0.2692], ["Ge", 0.875, 0.375, 0.2692], ["Ge", 0.625, 0.625, 0.2692], ["Ge", 0.875, 0.875, 0.2692], ["Ge", 0.0041, 0.9959, 0.2322], ["Ge", 0.2459, 0.2541, 0.2322], ["Ge", 0.0041, 0.4959, 0.2322], ["Ge", 0.2459, 0.7541, 0.2322], ["Ge", 0.5041, 0.9959, 0.2322], ["Ge", 0.7459, 0.2541, 0.2322], ["Ge", 0.5041, 0.4959, 0.2322], ["Ge", 0.7459, 0.7541, 0.2322], ["Ge", 0.125, 0.375, 0.1926], ["Sn", 0.375, 0.125, 0.1926], ["Ge", 0.125, 0.875, 0.1926], ["Sn", 0.375, 0.625, 0.1926], ["Ge", 0.625, 0.375, 0.1926], ["Sn", 0.875, 0.125, 0.1926], ["Ge", 0.625, 0.875, 0.1926], ["Sn", 0.875, 0.625, 0.1926], ["Ge", 0.0041, 0.2541, 0.1531], ["Ge", 0.2459, 0.9959, 0.1531], ["Ge", 0.0041, 0.7541, 0.1531], ["Ge", 0.2459, 0.4959, 0.1531], ["Ge", 0.5041, 0.2541, 0.1531], ["Ge", 0.7459, 0.9959, 0.1531], ["Ge", 0.5041, 0.7541, 0.1531], ["Ge", 0.7459, 0.4959, 0.1531], ["Ge", 0.125, 0.125, 0.1161], ["Ge", 0.375, 0.375, 0.1161], ["Ge", 0.125, 0.625, 0.1161], ["Ge", 0.375, 0.875, 0.1161], ["Ge", 0.625, 0.125, 0.1161], ["Ge", 0.875, 0.375, 0.1161], ["Ge", 0.625, 0.625, 0.1161], ["Ge", 0.875, 0.875, 0.1161], ["Ge", 0.006, 0.9911, 0.0764], ["Ge", 0.2367, 0.2631, 0.0771], ["Ge", 0.9906, 0.5077, 0.0801], ["Ge", 0.2516, 0.7465, 0.0783], ["Ge", 0.4946, 0.0082, 0.0791], ["Ge", 0.7477, 0.2518, 0.0811], ["Ge", 0.5066, 0.4927, 0.0774], ["Ge", 0.7458, 0.7558, 0.0763], ["Ge", 0.0959, 0.3782, 0.0401], ["Sn", 0.379, 0.1492, 0.0372], ["Ge", 0.1366, 0.8679, 0.0374], ["Sn", 0.3727, 0.6166, 0.0358], ["Ge", 0.6279, 0.3619, 0.0407], ["Sn", 0.8671, 0.1215, 0.0396], ["Ge", 0.6124, 0.8864, 0.0409], ["Sn", 0.9021, 0.6547, 0.0348], ["Ge", 0.9554, 0.2761, 0.9976], ["Ge", 0.275, 0.9862, 0.0014], ["Ge", 0.0853, 0.7563, 0.9799], ["Ge", 0.205, 0.5048, 0.0006], ["Ge", 0.5189, 0.2423, 0.9887], ["Ge", 0.7072, 0.028, 0.0001], ["Ge", 0.479, 0.784, 0.0005], ["Ge", 0.7727, 0.4849, 0.0096], ["O", 0.5181, 0.3921, 0.9717], ["Nb", 0.1273, 0.3983, 0.8726], ["O", 0.0306, 0.9313, 0.5375], ["O", 0.8861, 0.4497, 0.7714], ["O", 0.4184, 0.2211, 0.9481], ["O", 0.311, 0.3056, 0.7687], ["O", 0.6629, 0.7059, 0.7867], ["O", 0.5511, 0.7433, 0.9617], ["O", 0.3514, 0.7844, 0.9077], ["O", 0.1522, 0.6583, 0.4004], ["O", 0.1307, 0.2632, 0.839], ["O", 0.6345, 0.2916, 0.7492], ["O", 0.4255, 0.2413, 0.8401], ["Nb", 0.8188, 0.9163, 0.4441], ["O", 0.6039, 0.2195, 0.5018], ["Nb", 0.7156, 0.2362, 0.8709], ["O", 0.3976, 0.2095, 0.5413], ["Si", 0.9078, 0.4075, 0.5255], ["O", 0.0229, 0.0316, 0.8294], ["Nb", 0.7291, 0.2081, 0.7722], ["O", 0.8719, 0.3195, 0.4272], ["Nb", 0.6993, 0.8916, 0.7818], ["Nb", 0.7887, 0.5722, 0.7859], ["Nb", 0.4093, 0.3639, 0.4485], ["Si", 0.7144, 0.4087, 0.5843], ["O", 0.4108, 0.0272, 0.9074], ["O", 0.3686, 0.5851, 0.9442], ["Si", 0.1267, 0.0799, 0.4444], ["Nb", 0.5118, 0.3071, 0.5285], ["Nb", 0.8988, 0.9777, 0.8599], ["Nb", 0.3895, 0.425, 0.9426], ["O", 0.2635, 0.4332, 0.8322], ["O", 0.2192, 0.0184, 0.9589], ["O", 0.3418, 0.8487, 0.3993], ["O", 0.9692, 0.8225, 0.8521], ["O", 0.0068, 0.4947, 0.5403], ["O", 0.6541, 0.1944, 0.4318], ["Nb", 0.7658, 0.6995, 0.705], ["O", 0.2556, 0.1918, 0.8876], ["O", 0.9631, 0.4345, 0.6407], ["O", 0.2675, 0.5004, 0.6245], ["Nb", 0.1433, 0.9183, 0.577], ["Si", 0.9873, 0.825, 0.5138], ["O", 0.0297, 0.4919, 0.85], ["O", 0.1505, 0.1803, 0.4152], ["O", 0.6913, 0.5725, 0.9804], ["O", 0.1976, 0.9607, 0.8822], ["O", 0.3102, 0.6288, 0.8673], ["O", 0.9169, 0.6628, 0.694], ["O", 0.0947, 0.0125, 0.6076], ["Nb", 0.1481, 0.0902, 0.8552], ["O", 0.6906, 0.9855, 0.4715], ["O", 0.3495, 0.4296, 0.7034], ["O", 0.6785, 0.6703, 0.6633], ["O", 0.9671, 0.2794, 0.5243], ["O", 0.8279, 0.2047, 0.6763], ["O", 0.7468, 0.8319, 0.733], ["O", 0.9023, 0.6598, 0.8042], ["Nb", 0.2944, 0.2656, 0.8168], ["O", 0.859, 0.3862, 0.9829], ["O", 0.6276, 0.6146, 0.3968], ["Si", 0.0672, 0.245, 0.4956], ["O", 0.2573, 0.5426, 0.7678], ["O", 0.5099, 0.9963, 0.4252], ["O", 0.8868, 0.8799, 0.3973], ["O", 0.1341, 0.6049, 0.9693], ["O", 0.7011, 0.4446, 0.6704], ["O", 0.9186, 0.4123, 0.7044], ["O", 0.0347, 0.1291, 0.4734], ["O", 0.147, 0.5036, 0.6982], ["O", 0.2528, 0.1012, 0.8175], ["Si", 0.8401, 0.8539, 0.9426], ["Nb", 0.0651, 0.6437, 0.5458], ["Nb", 0.5688, 0.0852, 0.4622], ["O", 0.7175, 0.2578, 0.8197], ["Si", 0.9471, 0.4077, 0.451], ["O", 0.065, 0.3508, 0.4669], ["O", 0.2795, 0.3785, 0.4194], ["O", 0.559, 0.8684, 0.8082], ["O", 0.5811, 0.1785, 0.8872], ["Nb", 0.3067, 0.0941, 0.5115], ["O", 0.0835, 0.3539, 0.7484], ["O", 0.4244, 0.3683, 0.898], ["O", 0.8808, 0.2385, 0.7531], ["O", 0.8608, 0.9156, 0.9045], ["O", 0.9901, 0.1974, 0.9584], ["O", 0.2633, 0.3916, 0.9732], ["O", 0.0816, 0.6473, 0.6435], ["Nb", 0.2343, 0.4217, 0.7398], ["O", 0.8552, 0.0716, 0.4337], ["O", 0.5948, 0.678, 0.852], ["O", 0.2387, 0.0435, 0.4678], ["O", 0.8101, 0.9075, 0.8138], ["O", 0.7965, 0.4217, 0.5502], ["O", 0.0959, 0.6711, 0.8914], ["O", 0.1854, 0.7934, 0.9446], ["O", 0.9589, 0.8067, 0.9594], ["Nb", 0.6983, 0.5613, 0.8719], ["O", 0.4282, 0.2119, 0.4511], ["Nb", 0.3524, 0.5314, 0.6628], ["O", 0.7043, 0.5073, 0.8206], ["O", 0.6238, 0.1353, 0.9769], ["O", 0.6819, 0.0455, 0.767], ["Nb", 0.8275, 0.3407, 0.6592], ["O", 0.7759, 0.9492, 0.9664], ["O", 0.5204, 0.4291, 0.4207], ["O", 0.6913, 0.5299, 0.6056], ["O", 0.506, 0.5319, 0.6469], ["O", 0.5896, 0.3678, 0.5685], ["O", 0.2669, 0.8244, 0.6022], ["O", 0.1047, 0.739, 0.507], ["O", 0.3812, 0.8886, 0.9807], ["O", 0.2108, 0.607, 0.5675], ["Nb", 0.2857, 0.5998, 0.8209], ["O", 0.7596, 0.7424, 0.9365], ["Si", 0.9583, 0.2082, 0.917], ["Si", 0.6555, 0.6602, 0.9498], ["O", 0.1961, 0.2255, 0.5107], ["Si", 0.9444, 0.3596, 0.7439], ["O", 0.7835, 0.0834, 0.8555], ["O", 0.8448, 0.6182, 0.8728], ["O", 0.7168, 0.7981, 0.4289], ["O", 0.9217, 0.8608, 0.4781], ["O", 0.0246, 0.3222, 0.9027], ["Si", 0.5528, 0.7266, 0.8144], ["O", 0.4271, 0.6743, 0.804], ["O", 0.0709, 0.7548, 0.586], ["O", 0.7017, 0.398, 0.8787], ["Nb", 0.0153, 0.5402, 0.674], ["O", 0.4351, 0.413, 0.4966], ["Nb", 0.2933, 0.9284, 0.9218], ["O", 0.2587, 0.9979, 0.5464], ["O", 0.8718, 0.4456, 0.4856], ["O", 0.6214, 0.5823, 0.9157], ["O", 0.0013, 0.1017, 0.8912], ["O", 0.2162, 0.4773, 0.9065], ["O", 0.1448, 0.6737, 0.8199], ["O", 0.7691, 0.3173, 0.6115], ["O", 0.0786, 0.9718, 0.4222], ["O", 0.9843, 0.518, 0.4279], ["O", 0.4535, 0.0405, 0.4969], ["O", 0.8222, 0.224, 0.9094], ["Nb", 0.4151, 0.1959, 0.8985], ["Nb", 0.0016, 0.6705, 0.8508], ["O", 0.7341, 0.5847, 0.7348], ["Nb", 0.2106, 0.679, 0.6133], ["O", 0.3091, 0.6832, 0.6593], ["Si", 0.6442, 0.5438, 0.6459], ["Nb", 0.2442, 0.6566, 0.916], ["O", 0.9185, 0.7276, 0.5365]]}, "structure_after_r2scan": {"lattice_angstrom": [[11.592, 0.0, 0.0], [0.0, 11.592, 0.0], [0.0, 0.0, 37.858]], "sites_fractional": [["Ge", 0.0107, 0.9609, 0.3807], ["Ge", 0.2362, 0.2654, 0.3867], ["Ge", 0.0454, 0.552, 0.3873], ["Ge", 0.2539, 0.742, 0.3756], ["Ge", 0.4498, 0.946, 0.3843], ["Ge", 0.8048, 0.185, 0.4131], ["Ge", 0.566, 0.4834, 0.3768], ["Ge", 0.7092, 0.73, 0.3836], ["Ge", 0.1192, 0.388, 0.3478], ["Sn", 0.3786, 0.1318, 0.3498], ["Ge", 0.1353, 0.8653, 0.3381], ["Sn", 0.3911, 0.5959, 0.3463], ["Ge", 0.6743, 0.3414, 0.342], ["Sn", 0.8762, 0.1239, 0.35], ["Ge", 0.6048, 0.8645, 0.345], ["Sn", 0.8773, 0.6345, 0.3486], ["Ge", 0.0006, 0.2573, 0.3084], ["Ge", 0.2522, 0.0052, 0.3058], ["Ge", 0.0008, 0.7517, 0.3039], ["Ge", 0.2453, 0.4921, 0.3057], ["Ge", 0.5112, 0.2591, 0.3069], ["Ge", 0.7402, 0.994, 0.3091], ["Ge", 0.4961, 0.7434, 0.3046], ["Ge", 0.7523, 0.499, 0.3058], ["Ge", 0.125, 0.125, 0.2692], ["Ge", 0.375, 0.375, 0.2692], ["Ge", 0.125, 0.625, 0.2692], ["Ge", 0.375, 0.875, 0.2692], ["Ge", 0.625, 0.125, 0.2692], ["Ge", 0.875, 0.375, 0.2692], ["Ge", 0.625, 0.625, 0.2692], ["Ge", 0.875, 0.875, 0.2692], ["Ge", 0.0041, 0.9959, 0.2322], ["Ge", 0.2459, 0.2541, 0.2322], ["Ge", 0.0041, 0.4959, 0.2322], ["Ge", 0.2459, 0.7541, 0.2322], ["Ge", 0.5041, 0.9959, 0.2322], ["Ge", 0.7459, 0.2541, 0.2322], ["Ge", 0.5041, 0.4959, 0.2322], ["Ge", 0.7459, 0.7541, 0.2322], ["Ge", 0.125, 0.375, 0.1926], ["Sn", 0.375, 0.125, 0.1926], ["Ge", 0.125, 0.875, 0.1926], ["Sn", 0.375, 0.625, 0.1926], ["Ge", 0.625, 0.375, 0.1926], ["Sn", 0.875, 0.125, 0.1926], ["Ge", 0.625, 0.875, 0.1926], ["Sn", 0.875, 0.625, 0.1926], ["Ge", 0.0041, 0.2541, 0.1531], ["Ge", 0.2459, 0.9959, 0.1531], ["Ge", 0.0041, 0.7541, 0.1531], ["Ge", 0.2459, 0.4959, 0.1531], ["Ge", 0.5041, 0.2541, 0.1531], ["Ge", 0.7459, 0.9959, 0.1531], ["Ge", 0.5041, 0.7541, 0.1531], ["Ge", 0.7459, 0.4959, 0.1531], ["Ge", 0.125, 0.125, 0.1161], ["Ge", 0.375, 0.375, 0.1161], ["Ge", 0.125, 0.625, 0.1161], ["Ge", 0.375, 0.875, 0.1161], ["Ge", 0.625, 0.125, 0.1161], ["Ge", 0.875, 0.375, 0.1161], ["Ge", 0.625, 0.625, 0.1161], ["Ge", 0.875, 0.875, 0.1161], ["Ge", 0.0097, 0.9877, 0.0772], ["Ge", 0.238, 0.2599, 0.0776], ["Ge", 0.9943, 0.5064, 0.0798], ["Ge", 0.2547, 0.7442, 0.0788], ["Ge", 0.4942, 0.008, 0.079], ["Ge", 0.7533, 0.2459, 0.0821], ["Ge", 0.5066, 0.4931, 0.0784], ["Ge", 0.7503, 0.7556, 0.0758], ["Ge", 0.0975, 0.3735, 0.0407], ["Sn", 0.3764, 0.1471, 0.0356], ["Ge", 0.1415, 0.8656, 0.0386], ["Sn", 0.3757, 0.6147, 0.0353], ["Ge", 0.6376, 0.367, 0.0449], ["Sn", 0.8707, 0.1148, 0.0398], ["Ge", 0.6124, 0.8832, 0.0413], ["Sn", 0.9029, 0.6467, 0.0331], ["Ge", 0.9531, 0.2723, 0.9988], ["Ge", 0.2752, 0.9807, 0.0027], ["Ge", 0.0722, 0.7496, 0.9856], ["Ge", 0.2129, 0.4943, 0.0027], ["Ge", 0.54, 0.2501, 0.9993], ["Ge", 0.7085, 0.0229, 0.0018], ["Ge", 0.4803, 0.7822, 0.0005], ["Ge", 0.7728, 0.4808, 0.0106], ["O", 0.5237, 0.3722, 0.9702], ["Nb", 0.1347, 0.3742, 0.8755], ["O", 0.04, 0.9128, 0.5383], ["O", 0.8923, 0.4316, 0.7725], ["O", 0.3962, 0.2151, 0.9459], ["O", 0.315, 0.2867, 0.7707], ["O", 0.6673, 0.6843, 0.7879], ["O", 0.5533, 0.7431, 0.9614], ["O", 0.3387, 0.7723, 0.9109], ["O", 0.1498, 0.658, 0.4007], ["O", 0.124, 0.2454, 0.837], ["O", 0.6488, 0.274, 0.7513], ["O", 0.4314, 0.2222, 0.8393], ["Nb", 0.8301, 0.902, 0.4427], ["O", 0.6146, 0.2041, 0.5021], ["Nb", 0.7145, 0.2207, 0.8728], ["O", 0.407, 0.1969, 0.5406], ["Si", 0.9193, 0.3921, 0.5267], ["O", 0.0156, 0.0181, 0.8302], ["Nb", 0.7421, 0.1902, 0.7747], ["O", 0.8811, 0.3067, 0.4288], ["Nb", 0.704, 0.8729, 0.7833], ["Nb", 0.7964, 0.5547, 0.7878], ["Nb", 0.422, 0.3524, 0.447], ["Si", 0.7224, 0.3902, 0.5852], ["O", 0.4002, 0.0159, 0.908], ["O", 0.3705, 0.568, 0.9458], ["Si", 0.1374, 0.0699, 0.4435], ["Nb", 0.5217, 0.2939, 0.5277], ["Nb", 0.8955, 0.96, 0.8625], ["Nb", 0.3917, 0.4048, 0.9431], ["O", 0.2696, 0.4115, 0.8355], ["O", 0.2163, 0.0134, 0.9604], ["O", 0.3412, 0.8469, 0.3991], ["O", 0.9783, 0.8076, 0.8545], ["O", 0.0177, 0.4793, 0.5422], ["O", 0.6661, 0.1804, 0.4322], ["Nb", 0.78, 0.682, 0.7064], ["O", 0.2518, 0.1934, 0.884], ["O", 0.9714, 0.4144, 0.6411], ["O", 0.2807, 0.4836, 0.6254], ["Nb", 0.1555, 0.9016, 0.5763], ["Si", 0.9974, 0.8088, 0.5132], ["O", 0.0414, 0.4759, 0.8543], ["O", 0.1597, 0.1722, 0.4151], ["O", 0.6713, 0.5652, 0.9859], ["O", 0.1873, 0.9549, 0.8846], ["O", 0.3115, 0.6076, 0.8719], ["O", 0.9312, 0.6417, 0.6956], ["O", 0.1088, 0.9947, 0.6076], ["Nb", 0.1409, 0.0799, 0.8543], ["O", 0.7005, 0.9722, 0.471], ["O", 0.3622, 0.4207, 0.7067], ["O", 0.6918, 0.6518, 0.6649], ["O", 0.9793, 0.2648, 0.5248], ["O", 0.8387, 0.1861, 0.6773], ["O", 0.7602, 0.8111, 0.7357], ["O", 0.9099, 0.6409, 0.8065], ["Nb", 0.2965, 0.2456, 0.8189], ["O", 0.853, 0.3782, 0.9836], ["O", 0.6255, 0.6085, 0.3963], ["Si", 0.0781, 0.2326, 0.4953], ["O", 0.2599, 0.5229, 0.7711], ["O", 0.517, 0.985, 0.4249], ["O", 0.9009, 0.8654, 0.3973], ["O", 0.1425, 0.5927, 0.9711], ["O", 0.7108, 0.4255, 0.6721], ["O", 0.928, 0.3935, 0.7051], ["O", 0.0452, 0.1178, 0.4729], ["O", 0.1591, 0.4828, 0.698], ["O", 0.2528, 0.0805, 0.819], ["Si", 0.8391, 0.8516, 0.9464], ["Nb", 0.0776, 0.6285, 0.5455], ["Nb", 0.5808, 0.0718, 0.4612], ["O", 0.7272, 0.2429, 0.8217], ["Si", 0.9555, 0.397, 0.4517], ["O", 0.0744, 0.341, 0.4676], ["O", 0.2896, 0.3703, 0.4192], ["O", 0.5634, 0.8477, 0.8093], ["O", 0.5807, 0.1652, 0.8903], ["Nb", 0.317, 0.0798, 0.5109], ["O", 0.0912, 0.3407, 0.7498], ["O", 0.4274, 0.3578, 0.8974], ["O", 0.8922, 0.2199, 0.7545], ["O", 0.8506, 0.891, 0.9052], ["O", 0.9838, 0.1846, 0.9606], ["O", 0.2703, 0.3783, 0.9768], ["O", 0.0905, 0.6244, 0.6427], ["Nb", 0.2438, 0.4045, 0.7421], ["O", 0.8642, 0.0569, 0.4329], ["O", 0.6051, 0.6626, 0.854], ["O", 0.2485, 0.0316, 0.4673], ["O", 0.8101, 0.8831, 0.8169], ["O", 0.8102, 0.4028, 0.5525], ["O", 0.0987, 0.655, 0.8951], ["O", 0.1796, 0.7831, 0.9503], ["O", 0.9639, 0.8357, 0.9643], ["Nb", 0.7063, 0.5459, 0.8746], ["O", 0.4389, 0.2002, 0.4503], ["Nb", 0.3607, 0.5162, 0.6647], ["O", 0.715, 0.4904, 0.8229], ["O", 0.6263, 0.1367, 0.9815], ["O", 0.6927, 0.0286, 0.7699], ["Nb", 0.8361, 0.3212, 0.6595], ["O", 0.7643, 0.9526, 0.9644], ["O", 0.5338, 0.4141, 0.419], ["O", 0.7012, 0.5105, 0.6075], ["O", 0.5156, 0.518, 0.6496], ["O", 0.5987, 0.3535, 0.5683], ["O", 0.2768, 0.8058, 0.6025], ["O", 0.1172, 0.7252, 0.5071], ["O", 0.3817, 0.886, 0.9813], ["O", 0.2243, 0.5904, 0.5674], ["Nb", 0.2931, 0.5791, 0.8261], ["O", 0.7738, 0.7289, 0.947], ["Si", 0.9553, 0.1891, 0.919], ["Si", 0.6578, 0.6546, 0.9539], ["O", 0.2067, 0.2121, 0.5105], ["Si", 0.9521, 0.3431, 0.7449], ["O", 0.7792, 0.0644, 0.8577], ["O", 0.8527, 0.6022, 0.876], ["O", 0.7209, 0.7929, 0.4268], ["O", 0.9308, 0.8446, 0.4781], ["O", 0.0256, 0.2981, 0.9033], ["Si", 0.5597, 0.7064, 0.8162], ["O", 0.4343, 0.6501, 0.8077], ["O", 0.0822, 0.7358, 0.5863], ["O", 0.7012, 0.383, 0.8812], ["Nb", 0.0262, 0.5188, 0.6743], ["O", 0.4498, 0.3995, 0.4954], ["Nb", 0.2818, 0.9194, 0.9239], ["O", 0.2695, 0.981, 0.546], ["O", 0.8823, 0.433, 0.4873], ["O", 0.637, 0.5785, 0.9186], ["O", 0.9932, 0.0791, 0.8938], ["O", 0.2152, 0.4552, 0.91], ["O", 0.1528, 0.6565, 0.8238], ["O", 0.772, 0.2964, 0.6129], ["O", 0.0906, 0.9614, 0.4215], ["O", 0.9892, 0.509, 0.429], ["O", 0.4632, 0.0293, 0.4969], ["O", 0.8195, 0.2088, 0.9111], ["Nb", 0.4127, 0.1835, 0.8995], ["Nb", 0.01, 0.6553, 0.8535], ["O", 0.7454, 0.568, 0.7358], ["Nb", 0.221, 0.6606, 0.6133], ["O", 0.3164, 0.6668, 0.6606], ["Si", 0.6547, 0.5257, 0.6478], ["Nb", 0.2403, 0.6436, 0.9231], ["O", 0.9316, 0.7101, 0.5365]]}, "definitions": "The barrier for holes is the channel's valence edge less the insulator's, and that for electrons is the insulator's conduction edge less the channel's. By our own rule, the glass's valence edge passes over one filled level for every 20 anions, which in oxides usually puts it 0.2 to 0.7 eV under the highest, and with nitrogen can put it further. Its conduction edge passes over up to as many empty levels that are spread over fewer than ten atoms.", "notes_on_the_results": {"caveats": ["The channel has next to no gap in this calculation, and any that the real one has would lower the barrier for electrons."]}, "run_times": ["r²SCAN and HSE06 on the channel's crystal in our DFT code (8 atoms): 55 s on 16 vCPUs (Intel Xeon).", "melt, quench and vibrations of the glass with PET-MAD, 6 runs (104 atoms): 1,826 to 2,383 s each on 4 vCPUs (AMD EPYC, Intel Xeon).", "r²SCAN relaxation of the glass in our DFT code, 6 runs (104 atoms): 190 to 416 s each on 16 vCPUs (AMD EPYC).", "levels of the glass in our DFT code, once with HSE06 and twice with dielectric-dependent PBE0, 6 runs (104 atoms): 345 to 528 s each on 16 vCPUs (AMD EPYC).", "melt and quench of the insulator on the channel with PET-MAD, 10 runs (238 atoms): 558 to 3,204 s each on 16 vCPUs (AMD EPYC, Intel Xeon).", "r²SCAN relaxation of the stack in our DFT code, 10 runs (238 atoms): 328 to 592 s each on 16 vCPUs (AMD EPYC, Intel Xeon)."]}